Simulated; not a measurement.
{"material": "amorphous SiO₂/largely crystalline HfO₂ with an oxide layer of 75% B and 25% Pm", "family": "dipole layers between amorphous silica and largely crystalline hafnia", "design": {"dopant": "B", "codopant": "Pm", "share": 25}, "added_cations_1e14_per_cm2": {"B": 5.44, "Pm": 1.81}, "method": "Learned potentials made this structure. NEP89 quenched the two films, and PET-MAD relaxed them, and then, with every mass set to 25 u, melted the middle of the stack at 5000 K, held it at 3200 K for 4.5 ps, cooled it to 1400 K in 9 ps and then to 100 K, and relaxed it. r²SCAN in our DFT code at 500 eV (PAW, Γ point, dipole correction) then relaxed it for up to 12 steps, towards 0.12 eV/Å. Atoms tagged 0 stayed where the potentials put them, and those tagged 2 moved as one body. The undoped stacks' and crystalline oxides' values were calculated beforehand in our DFT code, with the same PAW files. A threshold shift is the vacuum step of a blank, which is the same stack with a layer of HfO₂, less this stack's. The learned potential is poor for open 4f shells, so it melted La in place of Pm, and only the DFT relaxation tells the two apart. There Pm is trivalent, with its 4f electrons held in the core, so their levels are left out of the gap.", "check_against_measurements": "This method missed its check: for six elements, differences between mean shifts were 0.32 V off, where 0.25 was allowed and predicting no change gives 0.44. That supports a large change's direction, and not its size. The other quantities are unchecked. No measured shift was compared for B. No measured shift was compared for Pm.", "limits": "There is no silicon channel, gate metal or fixed charge, and the layer was put at the interface by hand. The potentials have no explicit long-range electrostatics. PET-MAD's energies favour large dipoles more than r²SCAN's do, so it probably exaggerates differences between layers. The slab's free faces can set its gap. The melt's height is fixed by an assumed volume for each oxide, which the added thickness mostly repeats.", "note": "This is one small glass. Its step scatters from glass to glass by 0.6 to 1.2 V, depending on the layer, so only the mean of many is a prediction. A state's shares are as our DFT code divides it among the atoms, and another division would give other shares.", "caution": "Some of these results are doubtful; see the notes after them.", "zero_of_the_shifts": "The blank only adds HfO₂ to HfO₂, which should shift nothing, yet its vacuum step lies 0.26 ± 0.05 V from that of the stack with no layer, for an unknown cause. So the zero of these shifts is unsure by about that much, and those from the blank were mostly more negative than the measured ones.", "threshold_shift_of_all_cells_V": {"mean": -0.311, "standard_error": 0.077, "cells": 128, "mean_from_the_stack_with_no_layer": -0.047}, "r2SCAN": {"vacuum_step_hafnia_less_silica_eV": -0.561, "slab_gap_eV": 4.257, "highest_filled_state_shares": {"O": 0.96, "Si": 0.0, "Hf": 0.04, "B": 0.0, "Pm": 0.0}, "lowest_empty_state_shares": {"O": 0.4, "Si": 0.02, "Hf": 0.06, "B": 0.04, "Pm": 0.47}, "threshold_shift_V": -0.705, "largest_force_left_eV_per_angstrom": 0.117, "dopants": {"B": {"effective_coordination_number": 2.79, "oxygen_bond_angstrom": 1.352, "share_of_its_oxygens_on_Si": 0.24, "share_of_its_oxygens_on_Hf": 0.71}, "Pm": {"effective_coordination_number": 5.57, "oxygen_bond_angstrom": 2.362, "share_of_its_oxygens_on_Si": 0.17, "share_of_its_oxygens_on_Hf": 1.0}}, "Si_O_Si_bridges": 43, "oxygens_on_one_Si": 10, "O_O_bonds": 0}, "structure_from_the_learned_potentials": {"cell_angstrom": [10.5, 10.5, 29.0], "elements": "O O Si O O O O O O Si Si O Si Si Si O O O Si O O O Si O O O Si Si O O Si O O O Si O Si O O Si O O O O O Si O Si O Si Si O O Si Si Si O O O O O Si O O O O Si Si O O O O Hf O O Hf Hf O O Hf O O O Hf O O O O O O O O O Hf O O O Hf Hf O O Hf O Hf O O Hf O Hf O Hf O O O Hf O Hf Hf O O O O O Hf Hf O Hf Hf Hf Hf O O O O O O Hf O O O O Hf O O O B Pm B O O Pm O O O O O B O B O O B B O", "tags": "01111011100000101111101111100001011011100010001001100011011011101101010121122121111122211211222211222111122221212111122222112112111111221122222211111111111111111111", "positions_angstrom": [[4.499, 5.243, 8.138], [2.426, 3.088, 9.289], [5.81, 3.882, 11.149], [6.601, 8.124, 13.101], [2.691, 9.026, 12.007], [5.368, 9.921, 7.968], [5.167, 5.118, 11.987], [9.669, 0.396, 11.04], [9.495, 5.303, 11.039], [0.792, 3.009, 8.788], [7.914, 2.068, 6.514], [8.447, 5.785, 8.647], [2.76, 0.124, 5.774], [0.438, 2.083, 6.004], [8.116, 5.475, 10.209], [2.792, 8.955, 5.36], [0.561, 4.414, 13.018], [7.756, 8.987, 10.849], [9.714, 5.228, 12.641], [7.168, 6.579, 10.898], [9.098, 9.348, 13.126], [0.823, 3.657, 5.619], [4.045, 9.45, 11.167], [6.145, 1.005, 9.976], [6.446, 7.832, 15.706], [7.24, 4.129, 10.437], [1.651, 3.216, 13.018], [3.788, 9.513, 8.161], [1.086, 4.467, 8.07], [6.609, 2.054, 5.509], [2.963, 7.455, 6.191], [5.138, 8.28, 10.995], [4.731, 3.863, 5.884], [5.909, 2.589, 12.133], [3.598, 4.293, 9.283], [4.02, 1.155, 5.355], [3.532, 5.272, 11.941], [2.971, 6.457, 12.851], [4.672, 0.218, 11.97], [8.201, 5.135, 7.19], [9.337, 1.757, 5.761], [6.716, 5.608, 6.621], [1.076, 1.991, 12.099], [8.079, 3.522, 7.218], [2.84, 0.066, 7.393], [6.01, 0.874, 8.384], [4.796, 3.458, 9.981], [5.057, 2.26, 6.042], [9.622, 5.495, 6.42], [10.142, 1.906, 11.346], [6.009, 1.085, 11.583], [3.342, 8.028, 7.668], [1.396, 0.926, 5.314], [5.08, 5.308, 6.609], [9.877, 8.136, 13.848], [6.658, 7.962, 11.482], [7.493, 1.018, 7.705], [2.001, 2.641, 14.508], [0.479, 8.25, 11.044], [1.676, 6.366, 6.208], [3.109, 5.431, 10.369], [5.907, 8.704, 14.457], [10.24, 2.72, 9.938], [4.261, 6.503, 5.81], [3.444, 9.759, 9.722], [9.024, 2.574, 12.266], [0.707, 5.04, 6.557], [8.523, 10.039, 11.796], [0.707, 1.94, 7.586], [3.022, 3.805, 12.455], [5.08, 1.998, 7.654], [7.304, 0.482, 12.312], [9.062, 4.703, 22.148], [5.453, 9.966, 20.057], [5.716, 2.025, 19.536], [3.811, 2.117, 23.253], [7.311, 2.118, 23.255], [3.8, 0.048, 17.886], [5.56, 6.066, 23.628], [2.697, 7.541, 14.479], [2.19, 10.267, 19.997], [2.36, 9.332, 16.044], [0.866, 5.475, 17.62], [7.889, 8.423, 16.876], [0.307, 8.84, 21.872], [9.064, 3.261, 23.677], [3.81, 8.839, 21.868], [1.826, 2.267, 19.473], [9.097, 10.069, 20.037], [3.815, 6.118, 21.669], [3.955, 6.424, 15.582], [1.176, 2.786, 16.724], [7.305, 8.838, 21.87], [9.055, 9.952, 22.155], [7.309, 6.119, 21.669], [9.056, 0.818, 23.627], [2.266, 4.962, 19.93], [2.114, 3.849, 18.176], [5.558, 9.956, 22.158], [7.315, 3.589, 21.861], [2.06, 3.259, 23.671], [0.239, 0.922, 19.584], [5.429, 5.02, 20.031], [5.795, 3.152, 17.809], [6.815, 4.81, 17.807], [0.311, 6.12, 21.668], [5.563, 4.706, 22.146], [5.56, 0.821, 23.634], [0.308, 7.362, 23.258], [0.669, 10.282, 17.927], [3.809, 7.364, 23.258], [6.243, 10.267, 14.918], [9.055, 8.507, 23.682], [5.79, 7.629, 19.444], [7.41, 1.211, 15.771], [0.528, 0.99, 15.277], [7.222, 5.884, 19.409], [0.309, 2.116, 23.251], [2.059, 6.064, 23.624], [3.813, 3.588, 21.859], [2.059, 0.817, 23.624], [0.307, 0.869, 21.668], [2.28, 7.671, 19.691], [7.556, 0.915, 19.499], [7.306, 7.363, 23.259], [7.416, 1.87, 17.653], [0.295, 9.671, 16.022], [2.059, 9.951, 22.152], [2.402, 9.07, 18.215], [3.822, 6.344, 19.573], [3.796, 2.725, 18.02], [9.165, 2.064, 19.524], [8.724, 10.263, 16.476], [0.726, 7.815, 17.324], [3.817, 0.869, 21.67], [2.059, 8.506, 23.68], [3.736, 1.235, 19.516], [9.352, 8.113, 15.398], [7.306, 0.869, 21.671], [0.311, 3.589, 21.857], [5.556, 8.51, 23.686], [2.063, 4.703, 22.146], [9.059, 6.066, 23.626], [5.562, 3.263, 23.672], [6.85, 9.541, 18.31], [3.862, 6.401, 16.901], [0.042, 6.79, 19.495], [5.992, 8.976, 19.26], [3.802, 7.536, 17.697], [8.957, 5.129, 20.04], [3.895, 0.574, 15.527], [8.236, 2.398, 14.497], [3.756, 5.243, 17.697], [1.33, 6.424, 15.474], [8.398, 7.213, 18.322], [0.886, 8.684, 14.085], [1.143, 2.171, 15.542], [4.304, 8.865, 14.292], [8.543, 3.135, 13.422], [8.487, 4.505, 13.438], [9.747, 6.725, 13.168], [0.962, 6.532, 16.746], [1.546, 8.627, 11.492], [5.57, 2.15, 15.994]]}, "structure_after_r2SCAN": {"cell_angstrom": [10.5, 10.5, 29.0], "elements": "O O Si O O O O O O Si Si O Si Si Si O O O Si O O O Si O O O Si Si O O Si O O O Si O Si O O Si O O O O O Si O Si O Si Si O O Si Si Si O O O O O Si O O O O Si Si O O O O Hf O O Hf Hf O O Hf O O O Hf O O O O O O O O O Hf O O O Hf Hf O O Hf O Hf O O Hf O Hf O Hf O O O Hf O Hf Hf O O O O O Hf Hf O Hf Hf Hf Hf O O O O O O Hf O O O O Hf O O O B Pm B O O Pm O O O O O B O B O O B B O", "tags": "01111011100000101111101111100001011011100010001001100011011011101101010121122121111122211211222211222111122221212111122222112112111111221122222211111111111111111111", "positions_angstrom": [[4.499, 5.243, 8.138], [2.434, 3.092, 9.275], [5.843, 3.881, 11.129], [6.79, 7.983, 13.186], [2.821, 9.096, 12.105], [5.368, 9.921, 7.968], [5.22, 5.119, 11.967], [9.734, 0.435, 11.125], [9.461, 5.328, 11.063], [0.792, 3.009, 8.788], [7.914, 2.068, 6.514], [8.447, 5.785, 8.647], [2.76, 0.124, 5.774], [0.438, 2.083, 6.004], [8.11, 5.484, 10.202], [2.792, 8.955, 5.36], [0.619, 4.567, 12.954], [7.953, 8.93, 10.998], [9.71, 5.287, 12.664], [7.139, 6.591, 10.836], [9.242, 9.455, 13.294], [0.823, 3.657, 5.619], [4.128, 9.501, 11.2], [6.207, 0.986, 9.973], [6.739, 7.608, 15.817], [7.254, 4.126, 10.387], [1.659, 3.332, 13.057], [3.788, 9.513, 8.161], [1.086, 4.467, 8.07], [6.609, 2.054, 5.509], [2.963, 7.455, 6.191], [5.276, 8.383, 11.102], [4.731, 3.863, 5.884], [6.008, 2.607, 12.116], [3.61, 4.29, 9.294], [4.02, 1.155, 5.355], [3.589, 5.295, 11.951], [3.097, 6.512, 12.854], [4.717, 0.299, 11.973], [8.201, 5.135, 7.19], [9.337, 1.757, 5.761], [6.716, 5.608, 6.621], [1.105, 2.092, 12.143], [8.079, 3.522, 7.218], [2.84, 0.066, 7.393], [6.01, 0.874, 8.384], [4.806, 3.445, 9.984], [5.057, 2.26, 6.042], [9.622, 5.495, 6.42], [10.18, 1.959, 11.392], [6.087, 1.098, 11.585], [3.342, 8.028, 7.668], [1.396, 0.926, 5.314], [5.08, 5.308, 6.609], [10.02, 8.148, 13.88], [6.778, 7.957, 11.558], [7.493, 1.018, 7.705], [1.892, 2.852, 14.573], [0.57, 8.349, 11.216], [1.676, 6.366, 6.208], [3.134, 5.427, 10.382], [6.177, 8.505, 14.596], [10.258, 2.728, 9.953], [4.261, 6.503, 5.81], [3.496, 9.723, 9.742], [9.047, 2.626, 12.293], [0.707, 5.04, 6.557], [8.637, 10.056, 11.921], [0.707, 1.94, 7.586], [3.065, 3.853, 12.507], [5.08, 1.998, 7.654], [7.346, 0.456, 12.356], [9.36, 4.508, 22.209], [5.725, 9.766, 20.12], [6.012, 1.822, 19.602], [4.108, 1.921, 23.314], [7.608, 1.922, 23.316], [4.1, -0.214, 17.977], [5.857, 5.87, 23.69], [2.875, 7.449, 14.591], [2.488, 10.056, 20.062], [2.595, 9.101, 16.11], [1.185, 5.286, 17.66], [8.19, 8.245, 16.979], [0.604, 8.644, 21.933], [9.361, 3.065, 23.738], [4.108, 8.643, 21.93], [2.15, 2.069, 19.577], [9.399, 9.901, 20.088], [4.112, 5.922, 21.731], [4.11, 6.247, 15.637], [1.443, 2.562, 16.86], [7.602, 8.642, 21.932], [9.353, 9.756, 22.216], [7.606, 5.923, 21.731], [9.354, 0.622, 23.689], [2.528, 4.774, 19.984], [2.43, 3.627, 18.25], [5.856, 9.76, 22.219], [7.613, 3.393, 21.923], [2.357, 3.063, 23.732], [0.542, 0.749, 19.656], [5.722, 4.827, 20.08], [6.082, 2.972, 17.888], [7.136, 4.612, 17.874], [0.608, 5.924, 21.73], [5.861, 4.51, 22.208], [5.857, 0.625, 23.695], [0.605, 7.167, 23.319], [0.986, 10.137, 17.983], [4.107, 7.168, 23.319], [6.543, 10.052, 15.094], [9.352, 8.311, 23.744], [6.081, 7.438, 19.494], [7.708, 1.075, 15.843], [0.894, 0.84, 15.309], [7.54, 5.693, 19.466], [0.606, 1.92, 23.313], [2.356, 5.868, 23.686], [4.11, 3.392, 21.921], [2.356, 0.621, 23.686], [0.604, 0.673, 21.73], [2.528, 7.443, 19.773], [7.869, 0.739, 19.562], [7.603, 7.167, 23.32], [7.712, 1.719, 17.719], [0.555, 9.566, 16.096], [2.356, 9.755, 22.214], [2.633, 8.841, 18.321], [4.116, 6.142, 19.642], [4.088, 2.494, 18.085], [9.474, 1.889, 19.571], [9.016, 10.135, 16.599], [0.944, 7.632, 17.46], [4.114, 0.673, 21.732], [2.356, 8.311, 23.742], [4.044, 1.018, 19.601], [9.591, 8.035, 15.456], [7.604, 0.673, 21.733], [0.608, 3.393, 21.919], [5.853, 8.314, 23.748], [2.36, 4.507, 22.208], [9.357, 5.87, 23.688], [5.859, 3.067, 23.734], [7.138, 9.362, 18.382], [4.102, 6.205, 16.961], [0.383, 6.418, 19.519], [6.278, 8.786, 19.326], [4.058, 7.331, 17.77], [9.255, 4.906, 20.096], [4.283, 0.23, 15.776], [8.492, 2.344, 14.588], [4.053, 5.035, 17.751], [1.473, 6.344, 15.521], [8.743, 7.029, 18.416], [1.07, 8.588, 14.081], [1.344, 2.1, 15.604], [4.573, 8.718, 14.466], [8.664, 3.138, 13.514], [8.572, 4.508, 13.548], [9.672, 6.807, 13.132], [1.187, 6.382, 16.821], [1.649, 8.697, 11.664], [5.851, 1.934, 16.08]]}, "notes_on_the_results": {"known_limit": "Where our DFT code holds a lanthanide's 4f shell in the core, it uses pslibrary's PAW files with an added f projector. That projector was set by agreement with VASP, so a repeat in VASP isn't wholly independent. "}, "run_times": ["melt and quench of 2 cells with the learned potential PET-MAD, 64 runs (164 atoms): 3,337 to 7,454 s each on 4 vCPUs (AMD EPYC).", "r²SCAN relaxation in our DFT code, 128 runs (164 atoms): 127 to 736 s each on 16 vCPUs (AMD EPYC, Intel Xeon).", "HSE06 single point in our DFT code, 4 runs (164 atoms): 388 to 731 s each on 16 vCPUs (AMD EPYC, Intel Xeon)."]}